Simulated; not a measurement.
{"formula": "Ca8Au2N3", "space_group": "C2/m", "property": "relaxed structure and formation energy", "method": {"name": "r²SCAN", "program": "dft", "known_error": "On compounds other than oxides and halides in our tests, it missed measured formation enthalpies by 0.06 eV per atom and volumes by 1.6% on average. Its competing phases and elements may have used any of our builds. Put on one zero, their energies agreed within 0.13 meV per atom in nine of ten, but about one magnetic run in fifty ended in another state."}, "notes": ["A learned potential took the relaxation's first steps, and DFT finished it. No distortion of lower symmetry was looked for, except any that an order of spins or orbitals brings, so the crystal may be unstable against one.", "The values with spin–orbit coupling rest on a further run, with no atom moved. All the others leave it out.", "The hull is built from a list of measured and predicted phases of these elements, in the same method. Most of those were relaxed by a learned potential and then loosely by DFT, which in a few left the potential's cell as it was.", "In our tests the cohesive energies of 22 transition metals missed by 0.4 eV per atom on average, and a compound carries its elements' errors in proportion.", "The states at the Fermi level are averaged over about 0.1 eV.", "A label such as Ca1 counts that element's sites, in the structure's order.", "The formation energy is relative to fcc Ca, fcc Au and N₂ molecules.", "Our list of phases has no other structure of this formula, so none was compared."], "structure": {"cell": {"a": 14.11, "b": 7.36, "c": 6.375, "beta": 108.86}, "sites": [["Ca", "4i", 0.0964, 0, 0.3976], ["Ca", "4i", 0.3952, 0, 0.542], ["Ca", "8j", 0.0979, 0.226, 0.8895], ["Au", "4i", 0.2672, 0, 0.8309], ["N", "2a", 0, 0, 0], ["N", "4h", 0, 0.2527, 0.5]], "relaxed_in": "r²SCAN", "before_relaxation": {"source": "a calculated one from the Alexandria database", "space_group": "C2/m", "cell": {"a": 14.251, "b": 7.409, "c": 6.412, "beta": 108.77}, "sites": [["Ca", "4i", 0.0962, 0, 0.3972], ["Ca", "4i", 0.3956, 0, 0.5427], ["Ca", "8j", 0.0972, 0.2267, 0.8895], ["Au", "4i", 0.2664, 0, 0.831], ["N", "2a", 0, 0, 0], ["N", "4h", 0, 0.2532, 0.5]]}}, "values": {"formation_energy_eV_per_atom": -0.822, "energy_above_hull_meV_per_atom": 61, "cohesive_energy_eV_per_atom": 3.74, "band_gap_eV": 0.0, "states_at_fermi_level_per_eV_per_atom": 0.29, "unenhanced_sommerfeld_coefficient_mJ_per_K2_per_mol_of_atoms": 0.68, "density_g_per_cm3": 4.01, "volume_Å3_per_atom": 24.1, "magnetic_order": "none", "formation_energy_with_spin_orbit_eV_per_atom": -0.825, "band_gap_with_spin_orbit_eV": 0.0, "states_at_fermi_level_with_spin_orbit_per_eV_per_atom": 0.31, "dimensions_of_bonding": 3, "is_polar": false, "nearest_neighbours_Å": {"Ca–N": 2.41, "Ca–Au": 2.95}, "neighbours": {"Ca1": "3 N (1 at 2.46 and 2 at 2.51 Å) and 1 Au at 3.02 Å [CaN₃, with angles of 96°]", "Ca2": "2 N at 2.41 Å (98° apart) and 1 Au at 2.97 Å", "Ca3": "2 N at 2.41 and 2.43 Å (99° apart) and 2 Au at 2.95 and 3.03 Å", "Au": "6 Ca at 2.95 to 3.03 Å [trigonal prism]", "N1": "6 Ca (4 at 2.41 and 2 at 2.46 Å) [NCa₆ octahedron, angles 83 to 97°]", "N2": "6 Ca (2 at 2.41, 2 at 2.43 and 2 at 2.51 Å) [NCa₆ octahedron, angles 81 to 97°]"}, "shortest_distances_of_other_pairs_Å": {"Ca–Ca": 3.17}, "lowest_mixture_of_other_formulas": [{"formula": "Ca2N", "space_group": "R-3m", "share_of_atoms": 0.692, "formation_energy_eV_per_atom": -0.897, "structure_is_from": "the Materials Project"}, {"formula": "CaAu", "space_group": "P2_1/m", "share_of_atoms": 0.308, "formation_energy_eV_per_atom": -0.853, "structure_is_by_analogy": true}], "energy_above_that_mixture_meV_per_atom": 61}, "notes_on_the_results": {"notes": ["Through its 3 N, Ca1 shares edges with 3 Ca, and corners with 9 Ca (Ca–N–Ca 92 to 180°). Through their 2 N, Ca2 and Ca3 each share an edge with 1 Ca, and corners with 8 Ca (Ca–N–Ca 87 to 180°). That count leaves out Au.", "No moments survive from a start with parallel spins."]}, "run_times": {"relaxation_and_ground_state": ["The learned potential PET-MAD, first guess at the structure, which DFT may not use (13 atoms): 13 s on 4 vCPUs (AMD EPYC).", "r²SCAN single point, 2 runs (13 atoms): 16 s (120 k-points, light settings) and 31 s (30 k-points, spin-polarised) on 4 vCPUs (AMD EPYC).", "r²SCAN single point, 2 runs (13 atoms): 10 s (120 k-points, spin-polarised, light settings) and 17 s (320 k-points) on 16 vCPUs (AMD EPYC).", "r²SCAN relaxation (13 atoms, 135 k-points, 5 steps): 18 s on 16 vCPUs (AMD EPYC).", "r²SCAN single point with band energies (13 atoms, 147 k-points, bands at 229 k-points): 24 s on 16 vCPUs (AMD EPYC).", "r²SCAN single point with density of states (13 atoms, 60 k-points, 480-point k-mesh for the density of states): 15 s on 16 vCPUs (AMD EPYC).", "r²SCAN+SOC single point with density of states (13 atoms, 60 k-points, 480-point k-mesh for the density of states): 46 s on 16 vCPUs (AMD EPYC).", "Together these used 39 vCPU-minutes."]}}